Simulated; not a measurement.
{"formula": "Ba3NiTa2O9", "space_group": "P-3m1", "property": "relaxed structure and ground state", "method": {"name": "r²SCANh", "program": "dft", "in_general": "The crystal is relaxed with density functional theory in a plane-wave PAW code, using r²SCANh, a hybrid of r²SCAN with a tenth of exact exchange, with spin. DFT starts from a learned potential's guess (PET-MAD or PET-OMat) where that lies near the starting structure, and from the starting structure too where the guess goes far. A few collinear magnetic orders are tried wherever a moment survives, and the relaxation keeps the starting symmetry unless such an order lowers it. All this is at 0 K, for perfectly ordered crystals, without zero-point energy, spin–orbit coupling, a Hubbard U or long-range dispersion forces. Here r²SCAN relaxes each crystal first and searches its magnetic orders. r²SCANh then relaxes it again on a coarser k-mesh, and its energy is corrected to the usual mesh by the change that r²SCAN shows between the two. That leaves an error of about 2 meV per atom in an insulator, and up to 20 in a metal. Where both functionals give a crystal no moments and a gap of over 0.15 eV, and r²SCAN shows that the coarser mesh displaces its structure, that is corrected in the same way.", "caveats": ["Elemental Ni's magnetic order and energy are in doubt, since its d orbitals have several states. In our tests in HSE06, a ferromagnet of lower symmetry lay 0.05 eV per atom below the cubic one that was compared."]}, "notes": ["Elemental Ni's magnetic order and energy are in doubt, since its d orbitals have several states. In our tests in HSE06, a ferromagnet of lower symmetry lay 0.05 eV per atom below the cubic one that was compared."], "structure": {"cell": {"a": 5.748, "c": 7.072}, "sites": [["Ba", "1a", 0, 0, 0], ["Ba", "2d", "1/3", "2/3", 0.3388], ["Ni", "1b", 0, 0, 0.5], ["Ta", "2d", "1/3", "2/3", 0.823], ["O", "3e", 0.5, 0, 0], ["O", "6i", 0.1714, 0.8286, 0.6749]], "relaxed_in": "r²SCANh", "starting_structure": "a measured one from the Crystallography Open Database", "before_relaxation": {"space_group": "P-3m1", "cell": {"a": 5.755, "c": 7.075}, "sites": [["Ba", "1a", 0, 0, 0], ["Ba", "2d", "1/3", "2/3", 0.3365], ["Ni", "1b", 0, 0, 0.5], ["Ta", "2d", "1/3", "2/3", 0.8226], ["O", "3e", 0.5, 0, 0], ["O", "6i", 0.1695, 0.8305, 0.6743]]}}, "values": {"volume_Å3_per_atom": 13.49, "density_g_per_cm3": 8.02, "formation_energy_eV_per_atom": -3.109, "band_gap_eV": 4.59, "least_direct_gap_eV": 4.78, "magnetic_order": "antiferromagnetic", "net_spin_moment_μB_per_formula_unit": 0.0, "largest_atomic_spin_moment_μB": 1.74}, "measured": ["Measured at an unlisted temperature: a = 5.755 Å and c = 7.075 Å (Lufaso, Chemistry of Materials, 2004; COD 4000402). The relaxed volume is 0.3% smaller. In the measured cell, the relaxed fractional coordinates put every atom within 0.02 Å of its measured place."], "notes_on_the_results": {"notes": ["Relaxed Ba₃NiTa₂O₉: space group P-3m1, 15 atoms in the primitive cell, 13.49 Å³ per atom, 8.02 g/cm³", "Neighbours: Ba1 has 12 O (6 at 2.86 and 6 at 2.87 Å) [BaO₁₂ cuboctahedron]. Ba2 has 12 O (3 at 2.87, 6 at 2.88 and 3 at 2.91 Å) [BaO₁₂ cuboctahedron]. Ni has 6 O at 2.11 Å [NiO₆ octahedron]. Ta has 6 O (3 at 1.92 and 3 at 2.08 Å) [TaO₆ octahedron]. O1 has 2 Ta at 2.08 Å (180° apart) and 4 Ba (2 at 2.87 and 2 at 2.91 Å). O2 has 1 Ta at 1.92 Å, 1 Ni at 2.11 Å (Ta–O–Ni 177°) and 4 Ba (1 at 2.86, 1 at 2.87 and 2 at 2.88 Å). The shortest Ba–Ta distance is 3.42 Å and Ba–Ni 3.51 Å.", "Formation energy: −3.109 eV per atom, from bcc Ba (space group Im-3m), ferromagnetic fcc Ni (space group Fm-3m), bcc Ta (space group Im-3m) and O₂ molecules.", "Magnetism: antiferromagnetic, with no net moment. Spins are opposed in 2/3 of the Ni–Ni pairs at 5.75 Å and in none at 7.07 Å. The spins form alternating (100) layers, 5.0 Å apart. The moments within atomic spheres, whose radii are about 0.4 of each atom's shortest bond and so grow with it, are Ni ±1.74, O2 ±0.04 μB. r²SCAN searched the magnetic orders from five collinear starts, and its best with opposed spins was then relaxed in r²SCANh, as were parallel spins. In r²SCANh it lies 1.3 meV per Ni below them. In r²SCAN itself, the best order with opposed spins lies 1.4 meV per Ni below parallel spins.", "r²SCAN had relaxed the crystal to 13.56 Å³ per atom.", "Band gap (r²SCANh): 4.59 eV, indirect. The least direct gap is 4.78 eV. That is in the zone of the magnetic cell, which is twice as large as the crystal's primitive cell and folds its bands. On this structure r²SCAN's gap is 3.15 eV, and direct."]}, "run_times": {"this_calculation": ["r²SCAN single point, 8 runs: from 12 s (15 atoms, 36 k-points, light settings) to 45 s (30 atoms, 18 k-points, spin-polarised) on 4 vCPUs (Intel Xeon), summing to 3.2 min.", "r²SCAN single point, 6 runs (spin-polarised): from 6 s (15 atoms, 243 k-points) to 29 s (30 atoms, 144 k-points) on 16 vCPUs (AMD EPYC), summing to 78 s.", "r²SCAN relaxation (15 atoms, 4×4×4 k-mesh, spin-polarised, 6 steps): 9 s on 16 vCPUs (AMD EPYC).", "r²SCANh single point, 2 runs (spin-polarised): 36 s (15 atoms, 36 k-points) and 1.8 min (30 atoms, 18 k-points) on 16 vCPUs (AMD EPYC).", "PBEsol+U single point, 2 runs (spin-polarised): 5 s (15 atoms, 18 k-points) and 9 s (30 atoms, 8 k-points) on 4 vCPUs (AMD EPYC).", "r²SCANh single point, 2 runs (spin-polarised): 76 s (15 atoms, 36 k-points) and 4.7 min (30 atoms, 18 k-points) on 16 vCPUs.", "r²SCANh relaxation, 2 runs (spin-polarised, 5 steps): 40 s (15 atoms, 36 k-points) and 1.9 min (30 atoms, 18 k-points) on 16 vCPUs (AMD EPYC).", "r²SCAN single point with band energies, 2 runs (30 atoms, 96 k-points, spin-polarised): 17 s (bands at 26 k-points) and 30 s (bands at 74 k-points) on 16 vCPUs (AMD EPYC).", "r²SCANh single point with band energies (30 atoms, 18 k-points, bands at 6 k-points, spin-polarised): 2.7 min on 16 vCPUs (AMD EPYC).", "Together these used 4.5 vCPU-hours."]}}